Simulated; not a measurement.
{"formula": "Rb3Pa2PuO9", "space_group": "P-3m1", "property": "magnetic ordering temperature, exchange couplings and magnons", "method": {"name": "r²SCAN linear response, with a classical Monte Carlo", "program": "The DFT code and UppASD 6.0.2", "known_error": "Our tests had too few crystals with such spins to give its error."}, "notes": ["These values belong to the calculated collinear order, which may well not be the real one, and another order would have others.", "The spins are turned slightly, with all the electrons free to relax, and the energy is mapped on E = −Σ J e·e over pairs of unit vectors, so a positive J favours parallel spins.", "The response is on a k-mesh of 100 points, with 162 empty bands and a smearing of 0.05 eV.", "The Curie–Weiss temperature is much rougher than an ordering temperature, and can have the wrong sign where couplings compete.", "With the same couplings, quantum spins S would have mean-field and Curie–Weiss temperatures (S + 1)/S times as large as these classical ones.", "The remaining notes are on the crystal's structure and ground state.", "Few compounds of Pa have been made, so a missing competing phase is likelier than usual.", "A partly filled 5f shell has several states in r²SCAN, and a calculation can end in one that is up to 0.1 eV per atom above the lowest, with another gap and another ranking of the magnetic orders.", "r²SCAN puts the filled 5f levels of plutonium too high and the empty ones too low, so the real gap may be much wider than r²SCAN's, as it was by 1.5 to 2 eV in our tests of three dioxides.", "r²SCAN can choose the wrong magnetic order, or give one to a crystal that really has none."], "caution": "Some of these results are doubtful; see the notes after them.", "values": {"curie_temperature_K": null}, "structure": {"cell": {"a": 6.156, "c": 7.529}, "sites": [["Rb", "1a", 0, 0, 0], ["Rb", "2d", "1/3", "2/3", 0.3347], ["Pa", "2d", "1/3", "2/3", 0.8307], ["Pu", "1b", 0, 0, 0.5], ["O", "3e", 0.5, 0, 0], ["O", "6i", 0.1653, 0.8347, 0.6645]], "relaxed_in": "r²SCAN", "starting_structure": "a calculated one from the Alexandria database"}, "ground_state": {"method": "r²SCAN", "program": "dft", "energy_above_hull_meV_per_atom": 17, "magnetic_order": "ferromagnetic", "kind_of_order_is_decided_in_this_method": false}, "notes_on_the_results": {"notes": ["Because of the f moments of Pu, none of the figures below is given as a value.", "In this calculation it is an insulator. Its spins are Pu 3.00 μB, with what they induce around them. Spin–orbit coupling is left out, and the functional describes the f moments of Pu badly, so what follows may be far from the truth.", "The chief couplings in meV, each with the first atom's number of such neighbours: Pu–Pu +0.39 (6 at 6.16 Å).", "All of one atom's couplings add up to: Pu +2.44 meV. The model fades them out between 7 and 14 Å, and each sum is of the faded ones, though the chief couplings are given whole.", "In the model this order is stable against every small turn, so no spiral, canting or other order lies lower.", "In a classical Monte Carlo (UppASD) it orders at 5.8 K, against 9.4 K in mean field. The Curie–Weiss temperature is +9.4 K for these classical spins.", "Magnons, by UppASD's linear spin-wave theory without anisotropy: their band is 2.4 meV wide, and the stiffness D of ħω = Dq² is 6.7 meV Å², the geometric mean of three principal values that run from 1.3 to 15. That is an exchange stiffness A of 0.03 pJ/m.", "In our tests this response put near neighbours' couplings up to about 4 meV too far in favour of the order that it started from. With couplings as weak as these, that can decide whether the order is stable, and raise its temperature and its magnons' energies and speeds.", "The remaining notes are on the crystal's structure and ground state.", "The ground state's moments on plutonium are the spins alone, without the orbital moments that spin–orbit coupling brings. The real moments on plutonium, and their order, may be quite different, or they may vanish.", "The magnetic order is undecided, since the states that were compared may fill their orbitals differently."]}, "run_times": {"this_property": ["r²SCAN single point (15 atoms, 72 k-points, spin-polarised, light settings): 36 s on 4 vCPUs (Intel Xeon).", "r²SCAN single point with exchange couplings (15 atoms, 100 k-points, spin-polarised): 1.8 min on 16 vCPUs (Intel Xeon).", "UppASD, classical Heisenberg Monte Carlo temperature scan with the model's ground state and spin waves (1 spin and 22 couplings per cell, supercells of some thousands of spins): 59 s on 16 vCPUs (AMD EPYC).", "Together these used 47 vCPU-minutes."]}}